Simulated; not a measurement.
{"formula": "Rb3NaCo2Cl8", "space_group": "P-3m1", "property": "Bader charges", "method": {"name": "r²SCAN+U+rVV10 (U = 2.3 eV on Co), with Bader's analysis of the density", "program": "our DFT code", "known_error": "In our tests on over 100 crystals, our DFT code's and VASP's mean charges of an element differed by 0.01 e in the median, and by about 0.3 e at most, in perchlorates, where our DFT code's match a calculation with all the electrons."}, "notes": ["A Bader charge is not an oxidation state: in a salt it's usually smaller, and in an alloy it also counts how the atoms share the space.", "Our own script averages the atoms' charges, and gives any maximum of the density on a bond between two like atoms of a non-metal or metalloid to those atoms.", "The remaining notes are on the crystal's structure and ground state.", "In our tests on five chlorides and bromides, the gap in r²SCAN with a U was up to 1.5 eV too narrow.", "r²SCAN+U+rVV10 can choose the wrong magnetic order, or give one to a crystal that really has none."], "values": {"mean_charges_e": {"Rb": 0.89, "Na": 0.88, "Co": 1.22, "Cl": -0.75}, "mean_basin_volumes_Å3": {"Rb": 29.4, "Na": 8.4, "Co": 12.7, "Cl": 34.8}}, "structure": {"cell": {"a": 7.13, "c": 9.104}, "sites": [["Rb", "1a", 0, 0, 0], ["Rb", "2d", "1/3", "2/3", 0.3794], ["Na", "1b", 0, 0, 0.5], ["Co", "2d", "1/3", "2/3", 0.7951], ["Cl", "2d", "1/3", "2/3", 0.039], ["Cl", "6i", 0.1663, 0.8337, 0.6896]], "relaxed_in": "r²SCAN+U+rVV10 (U = 2.3 eV on Co)", "starting_structure": "a calculated one from the Alexandria database"}, "ground_state": {"method": "r²SCAN+U+rVV10", "program": "our DFT code", "energy_above_hull_meV_per_atom": 29, "magnetic_order": "antiferromagnetic"}, "run_times": {"this_property": ["Our DFT code, r²SCAN+U+rVV10 single point with Bader charges (28 atoms, 72 k-points, spin-polarised): 2.2 min on 16 vCPUs (Intel Xeon)."]}}